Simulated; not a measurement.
{"formula": "N", "space_group": "P4_2/mnm", "property": "refractive index and optical absorption", "method": {"name": "r²SCAN+rVV10 by independent particles, moved to HSE06's gap, without excitons, local fields, phonons or spin–orbit coupling", "program": "dft", "known_error": "In our tests on three crystals of molecules or rare-gas atoms the refractive index was 6 to 9% too high, partly because their relaxed cells are denser than the measured ones."}, "notes": ["Local fields, which are strong in a molecule or a molecular ion, would lower the index most along its bonds, and can halve the birefringence.", "The onsets rest on HSE06's gap, which is too narrow in such crystals, and leave out excitons, which lower a real edge and so take back much of that error, or reverse it. In our two tests, that gap lay 0.3 and 0.4 eV above the measured edge of absorption.", "The remaining notes are on the crystal's structure and ground state.", "In a crystal of molecules, the gap in r²SCAN+rVV10 was typically 35 to 45% narrower than by G₀W₀ in our tests."], "structure": {"cell": {"a": 3.963, "c": 5.131}, "sites": [["N", "4f", 0.0975, 0.0975, 0]], "relaxed_in": "r²SCAN+rVV10", "starting_structure": "a calculated one from the Materials Project"}, "values": {"refractive_index_at_long_wavelengths": 1.36, "electronic_permittivity": 1.84, "refractive_index_at_589_nm": 1.36, "refractive_index_at_589_nm_by_polarisation": {"across c": 1.41, "along c": 1.27}, "birefringence_at_long_wavelengths": 0.131, "birefringence_at_589_nm": 0.135, "abbe_number": 79, "onset_of_direct_absorption_at_1_per_μm_eV": 9.8, "onset_above_band_gap_eV": 0.68, "onset_of_direct_absorption_at_10_per_μm_eV": 10.24, "direct_absorption_at_589_nm_per_μm": 0, "efficiency_of_an_ideal_solar_cell_0.5_μm_thick_by_direct_absorption_percent": 0.0}, "measured": ["Measured on N2 (Pa-3): electronic permittivity 1.51 (11 K, THz pulsed spectroscopy and FTIR).", "Measured on N2 (solid): refractive index 1.22 (at 488 nm, 60 K).", "Measured on N2 (solid): refractive index 1.22 (4 K)."], "ground_state": {"method": "r²SCAN+rVV10", "program": "dft", "energy_above_hull_meV_per_atom": 0, "magnetic_order": "none"}, "notes_on_the_results": {"notes": ["Every transition is moved up by 1.67 eV, which makes the least direct gap 9.38 eV, as in HSE06. The band gap in HSE06 is 9.12 eV, and without phonons nothing is absorbed between the two.", "The transition across r²SCAN+rVV10's least direct gap, at Γ, is forbidden or nearly so: its Kane energy 2|p|²/m is under 0.01 eV. The first transition at that point whose mean Kane energy is 1 eV or more lies 1.10 eV higher.", "Direct absorption that is under 1 per μm, but can still matter in a thick piece, begins at the least direct gap of 9.38 eV.", "Some polarisation reaches 1 per μm at 9.71 eV, and at 10.21 eV all of them do, a spread of 0.50 eV. By axis, it is first reached at 9.71 eV across c and 10.21 eV along c.", "Up to 16 eV, the mean ε₂, smoothed, has peaks of 6.3 at 11.8 eV and 3.9 at 14.3 eV."]}, "run_times": {"this_property": ["HSE06 single point (4 atoms, 64 k-points): 3 s on 16 vCPUs (Intel Xeon).", "r²SCAN+rVV10 single point with independent-particle optics, 2 runs (4 atoms, 192 k-points): 8 s (1 k-point for the optics, 13 empty bands) and 9 s (20 empty bands) on 4 vCPUs.", "Together these used 1.9 vCPU-minutes."]}}